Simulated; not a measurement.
{"formula": "Cu2ZnGeTe3S", "space_group": "Cm", "property": "relaxed structure and formation energy", "method": {"name": "r²SCAN+rVV10", "program": "dft", "known_error": "On compounds with a large volume per atom in our tests, it missed measured formation enthalpies by 0.06 eV per atom and volumes by 1.7% on average. Its competing phases and elements may have used any of our builds. Put on one zero, their energies agreed within 0.13 meV per atom in nine of ten, but about one magnetic run in fifty ended in another state."}, "notes": ["A learned potential took the relaxation's first steps, and DFT finished it. No distortion of lower symmetry was looked for, except any that an order of spins or orbitals brings, so the crystal may be unstable against one.", "The values with spin–orbit coupling rest on a further run, with no atom moved. All the others leave it out.", "The hull is built from a list of measured and predicted phases of these elements, in the same method. Most of those were relaxed by a learned potential and then loosely by DFT, which in a few left the potential's cell as it was.", "In our tests the cohesive energies of 22 transition metals missed by 0.4 eV per atom on average, and a compound carries its elements' errors in proportion.", "A label such as Te1 counts that element's sites, in the structure's order.", "The formation energy is relative to fcc Cu, hcp Zn, diamond Ge, trigonal Te and orthorhombic S₈.", "Our list of phases has no other structure of this formula, so none was compared.", "r²SCAN+rVV10 puts Cu's and Ag's filled d levels too high, so such a compound's gap is typically 0.6 to 1.1 eV too narrow, and can close."], "caution": "Some of these results are doubtful; see the notes after them.", "structure": {"cell": {"a": 8.185, "b": 8.263, "c": 7.051, "beta": 124.96}, "sites": [["Cu", "4b", 0, 0.2235, 0], ["Zn", "2a", 0.4655, 0, 0.4591], ["Ge", "2a", 0.0059, 0, 0.4673], ["Te", "2a", 0.613, 0, 0.2034], ["Te", "4b", 0.1221, 0.2503, 0.7407], ["S", "2a", 0.112, 0, 0.2246]], "relaxed_in": "r²SCAN+rVV10", "before_relaxation": {"source": "a calculated one from the Open Quantum Materials Database", "space_group": "Cm", "cell": {"a": 8.338, "b": 8.4, "c": 7.148, "beta": 125.06}, "sites": [["Cu", "4b", 0, 0.2249, 0], ["Zn", "2a", 0.4636, 0, 0.4614], ["Ge", "2a", 0.0046, 0, 0.4665], ["Te", "2a", 0.6116, 0, 0.2041], ["Te", "4b", 0.123, 0.2502, 0.7427], ["S", "2a", 0.1102, 0, 0.2219]]}}, "values": {"formation_energy_eV_per_atom": -0.267, "energy_above_hull_meV_per_atom": 61, "cohesive_energy_eV_per_atom": 3.34, "band_gap_eV": 0.0, "states_at_fermi_level_per_eV_per_atom": 0.013, "unenhanced_sommerfeld_coefficient_mJ_per_K2_per_mol_of_atoms": 0.03, "density_g_per_cm3": 5.78, "volume_Å3_per_atom": 24.42, "magnetic_order": "none", "formation_energy_with_spin_orbit_eV_per_atom": -0.262, "band_gap_with_spin_orbit_eV": 0.0, "states_at_fermi_level_with_spin_orbit_per_eV_per_atom": 0.014, "dimensions_of_bonding": 3, "is_polar": true, "nearest_neighbours_Å": {"Cu–S": 2.26, "Ge–S": 2.32, "Zn–S": 2.37, "Cu–Te": 2.54}, "neighbours": {"Cu": "1 S at 2.26 Å and 3 Te (1 at 2.54, 1 at 2.55 and 1 at 2.57 Å) [CuSTe₃ tetrahedron, angles 99 to 118°]", "Zn": "1 S at 2.37 Å and 3 Te (2 at 2.63 and 1 at 2.68 Å) [ZnSTe₃ tetrahedron, angles 103 to 113°]", "Ge": "1 S at 2.32 Å and 3 Te (2 at 2.61 and 1 at 2.64 Å) [GeSTe₃ tetrahedron, angles 105 to 114°]", "Te1": "2 Cu at 2.57 Å, 1 Ge at 2.64 Å and 1 Zn at 2.68 Å", "Te2": "2 Cu at 2.54 and 2.55 Å, 1 Ge at 2.61 Å and 1 Zn at 2.63 Å", "S": "2 Cu at 2.26 Å, 1 Ge at 2.32 Å and 1 Zn at 2.37 Å"}, "shortest_distances_of_other_pairs_Å": {"Cu–Cu": 3.69, "Cu–Ge": 3.75, "Cu–Zn": 3.78, "Zn–Ge": 3.8}, "lowest_mixture_of_other_formulas": [{"formula": "Cu3GeTe4", "space_group": "I-42m", "share_of_atoms": 0.667, "formation_energy_eV_per_atom": -0.117, "structure_is_by_analogy": true}, {"formula": "ZnS", "space_group": "F-43m", "share_of_atoms": 0.25, "formation_energy_eV_per_atom": -0.973, "structure_is_from": "the Materials Project"}, {"formula": "GeTe", "space_group": "R-3m", "share_of_atoms": 0.083, "formation_energy_eV_per_atom": -0.069, "structure_is_from": "Alexandria"}], "energy_above_that_mixture_meV_per_atom": 61}, "notes_on_the_results": {"notes": ["The states at the Fermi level are averaged over about 0.1 eV. The mesh of k-points doesn't resolve so few, so they and the Sommerfeld coefficient are only rough.", "Through its 3 Te and 1 S, Cu shares corners with 4 Cu (Cu–S/Te–Cu 108 to 125°), 4 Zn and 4 Ge. Through its 3 Te and 1 S, Zn shares corners with 8 Cu and 4 Ge. Through its 3 Te and 1 S, Ge shares corners with 8 Cu and 4 Zn.", "No lower state came from starting with parallel spins.", "It has no gap, as the valence and conduction bands overlap, by at least 0.03 eV.", "With spin–orbit coupling it has no gap, as the valence and conduction bands overlap by at least 0.10 eV. Without it there is none, as they overlap by at least 0.03 eV. The two overlaps come from different k-points, so a change in them needn't all be the coupling's."]}, "run_times": {"relaxation_and_ground_state": ["The learned potential PET-MAD, first guess at the structure, which DFT may not use (8 atoms): 10 s on 4 vCPUs (Intel Xeon).", "r²SCAN+rVV10 single point, 6 runs (8 atoms): from 10 s (180 k-points, light settings) to 42 s (256 k-points) on 4 vCPUs, summing to 2.9 min.", "r²SCAN+rVV10 relaxation (8 atoms, 100 k-points, 6 steps): 30 s on 4 vCPUs (Intel Xeon 6975P-C).", "r²SCAN+rVV10 single point with band energies, 2 runs (8 atoms, 245 k-points): 42 s (bands at 294 k-points) and 44 s (bands at 1,052 k-points) on 16 vCPUs.", "r²SCAN+rVV10 single point with band energies (8 atoms, 245 k-points, bands at 14 k-points): 34 s on 4 vCPUs (Intel Xeon 6975P-C).", "r²SCAN+rVV10 single point with density of states (8 atoms, 100 k-points, 800-point k-mesh for the density of states): 90 s on 4 vCPUs (Intel Xeon 6975P-C).", "r²SCAN+rVV10+SOC single point with density of states (8 atoms, 100 k-points, 800-point k-mesh for the density of states): 12 s on one H100 GPU.", "r²SCAN+rVV10+SOC single point with band energies (8 atoms, 100 k-points, bands at 11 k-points): 91 s on 4 vCPUs (Intel Xeon Platinum 8375C).", "Together these used 52 vCPU-minutes and 12 s of an H100."]}}